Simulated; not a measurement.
{"formula": "Ba2RhAuN", "space_group": "P4/mmm", "property": "relaxed structure and formation energy", "method": {"name": "r²SCAN+rVV10", "program": "our DFT code"}, "notes": ["A learned potential took the relaxation's first steps, and DFT finished it. No distortion of lower symmetry was looked for, except any that an order of spins or orbitals brings, so the crystal may be unstable against one.", "The values with spin–orbit coupling rest on a further run, with no atom moved. All the others leave it out. In our tests on six compounds, our DFT code and VASP differed by 0.01 eV per atom on average in the coupling's effect on the formation energy.", "The hull is built from a list of measured and predicted phases of these elements, in the same method. Most of those were relaxed by a learned potential and then loosely by DFT, which in a few left the potential's cell as it was.", "In our tests the cohesive energies of 22 transition metals missed by 0.4 eV per atom on average, and a compound carries its elements' errors in proportion.", "The states at the Fermi level are averaged over about 0.1 eV.", "The formation energy is relative to bcc Ba, fcc Rh, fcc Au and N₂ molecules.", "Our list of phases has no other structure of this formula, so none was compared."], "structure": {"cell": {"a": 5.683, "c": 3.787}, "sites": [["Ba", "2e", 0, 0.5, 0.5], ["Rh", "1a", 0, 0, 0], ["Au", "1c", 0.5, 0.5, 0], ["N", "1b", 0, 0, 0.5]], "relaxed_in": "r²SCAN+rVV10", "before_relaxation": {"source": "a calculated one from the Open Quantum Materials Database", "space_group": "P4/mmm", "cell": {"a": 5.785, "c": 3.835}, "sites": [["Ba", "2e", 0, 0.5, 0.5], ["Rh", "1a", 0, 0, 0], ["Au", "1c", 0.5, 0.5, 0], ["N", "1b", 0, 0, 0.5]]}}, "values": {"formation_energy_eV_per_atom": -0.725, "energy_above_hull_meV_per_atom": 0, "cohesive_energy_eV_per_atom": 4.5, "band_gap_eV": 0.0, "states_at_fermi_level_per_eV_per_atom": 0.39, "unenhanced_sommerfeld_coefficient_mJ_per_K2_per_mol_of_atoms": 0.92, "density_g_per_cm3": 7.99, "volume_Å3_per_atom": 24.46, "magnetic_order": "none", "formation_energy_with_spin_orbit_eV_per_atom": -0.713, "band_gap_with_spin_orbit_eV": 0.0, "states_at_fermi_level_with_spin_orbit_per_eV_per_atom": 0.4, "dimensions_of_bonding": 3, "is_polar": false, "nearest_neighbours_Å": {"Rh–N": 1.89, "Ba–N": 2.84, "Ba–Au": 3.41}, "neighbours": {"Ba": "2 N at 2.84 Å (180° apart), 4 Rh at 3.41 Å and 4 Au at 3.41 Å", "Rh": "2 N at 1.89 Å (180° apart) and 8 Ba at 3.41 Å", "Au": "8 Ba at 3.41 Å", "N": "2 Rh at 1.89 Å (180° apart) and 4 Ba at 2.84 Å [NRh₂Ba₄ octahedron]"}, "shortest_distances_of_other_pairs_Å": {"Ba–Ba": 3.79, "Rh–Rh": 3.79, "Au–Au": 3.79}, "lowest_mixture_of_other_formulas": [{"formula": "BaRhN", "space_group": "P4/mmm", "share_of_atoms": 0.6, "formation_energy_eV_per_atom": -0.634, "structure_is_from": "our own calculations"}, {"formula": "BaAu", "space_group": "Pnma", "share_of_atoms": 0.4, "formation_energy_eV_per_atom": -0.756, "structure_is_from": "the Materials Project"}], "energy_above_that_mixture_meV_per_atom": -42}, "notes_on_the_results": {"notes": ["The relaxed crystal is itself among the listed phases, one from Alexandria.", "No lower state came from starting with parallel spins."], "on_the_method": {"known_error": "On compounds with a large volume per atom in our tests, it missed measured formation enthalpies by 0.06 eV per atom and volumes by 1.7% on average. Its competing phases and elements may have used any of our builds. Put on one zero, their energies agreed within 0.13 meV per atom in nine of ten, but about one magnetic run in fifty ended in another state."}}, "run_times": {"relaxation_and_ground_state": ["The learned potential PET-MAD, first guess at the structure, which DFT may not use (5 atoms): 17 s on 4 vCPUs (AMD EPYC).", "Our DFT code, r²SCAN+rVV10 single point, 5 runs (5 atoms): from 6 s (250 k-points, light settings) to 12 s (648 k-points) on 4 vCPUs (AMD EPYC), summing to 43 s.", "Our DFT code, r²SCAN+rVV10 relaxation (5 atoms, 300 k-points, 5 steps): 14 s on 4 vCPUs (AMD EPYC).", "Our DFT code, r²SCAN+rVV10 relaxation (5 atoms, 648 k-points, 3 steps): 9 s on 16 vCPUs (AMD EPYC).", "Our DFT code, r²SCAN+rVV10 single point with band energies (5 atoms, 350 k-points, bands at 165 k-points): 10 s on 4 vCPUs (AMD EPYC).", "Our DFT code, r²SCAN+rVV10 single point with density of states (5 atoms, 200 k-points, 1,600-point k-mesh for the density of states): 10 s on 4 vCPUs (AMD EPYC).", "Our DFT code, r²SCAN+rVV10+SOC single point with density of states (5 atoms, 200 k-points, 1,600-point k-mesh for the density of states): 13 s on 16 vCPUs (AMD EPYC).", "Together these used 12 vCPU-minutes."]}}